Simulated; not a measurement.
{"material": "amorphous Si₄₀Al₃₁Hf₂₉ oxynitride with 10% N", "nominal_atomic_percent": {"Al": 11.24, "Hf": 10.52, "N": 6.37, "O": 57.36, "Si": 14.51}, "how_its_cells_were_made": "The learned potential PET-MAD-S 1.6 cooled 6 melts of about 100 atoms (starting temperature 3900 to 4400 K) at 87 to 97 K/ps, with its pressure corrected to DFT's, to 45% of their starting temperature, and then to 300 K in a few ps. VASP, in r²SCAN+rVV10 without spin, then relaxed each glass's atoms and volume at 0 K. Springs kept the hot anions from pairing. So fast a quench leaves more disorder than a real glass has, and the composition may really crystallise or unmix.", "cell": "Number 1 of 6. One cell's values scatter about the glass's.", "atoms_in_the_cell": {"Al": 11, "Hf": 11, "N": 7, "O": 58, "Si": 15}, "structure": {"method": "A learned potential's quench, last relaxed in r²SCAN+rVV10 by our DFT code.", "cubic_cell_side_angstrom": 10.765, "positions_angstrom": {"Al": [[4.6, 5.31, 1.79], [2.59, 10.43, 4.34], [6.34, 3.88, 0.14], [8.82, 9.29, 0.49], [7.01, 4.91, 5.55], [10.6, 10.01, 5.97], [4.25, 8.85, 6.09], [7.47, 10.23, 3.71], [3.01, 8.71, 0.03], [4.86, 6.25, 9.42], [9.92, 2.33, 9.71]], "Hf": [[0.69, 2.05, 3.91], [2.37, 1.45, 6.59], [5.57, 1.18, 5.78], [7.95, 6.59, 10.35], [5.8, 9.08, 9.52], [9.58, 6.65, 7.09], [1.85, 3.3, 0.09], [7.73, 3.46, 8.06], [3.59, 2.79, 2.71], [6.53, 1.98, 2.52], [10.56, 5.31, 3.79]], "N": [[7.46, 9.82, 8.34], [1.08, 0.41, 5.25], [6.75, 10.32, 5.5], [4.37, 2.26, 7.37], [3.11, 1.93, 9.9], [9.45, 9.53, 4.49], [6.19, 10.72, 2.54]], "O": [[4.67, 1.52, 1.47], [9.93, 2.63, 5.17], [1.73, 2.47, 2.05], [9.44, 10.38, 10.08], [8.31, 5.06, 6.77], [1.31, 4.46, 9.32], [1.35, 2.99, 7.12], [1.74, 6.34, 4.9], [1.3, 4.11, 4.33], [3.21, 4.34, 1.08], [0.41, 8.94, 2.35], [8.01, 1.31, 3.84], [8.07, 8.09, 6.29], [0.67, 1.56, 9.94], [3.67, 4.81, 3.5], [0.33, 6.29, 2.28], [4.78, 8.35, 4.53], [6.41, 7.02, 9.06], [7.5, 2.14, 6.34], [9.85, 3.52, 8.33], [5.3, 2.21, 4.15], [8.71, 9.92, 2.12], [5.84, 2.73, 9.59], [8.47, 1.62, 8.97], [8.45, 5.41, 1.21], [2.04, 10.09, 10.47], [0.33, 5.42, 6.98], [7.3, 8.54, 0.09], [2.75, 2.07, 4.46], [5.51, 8.73, 7.29], [9.28, 6.78, 8.94], [7.56, 4.57, 9.68], [10.61, 0.71, 2.77], [9.79, 7.79, 0.55], [4.06, 7.81, 9.67], [2.04, 8.81, 4.51], [9.83, 3.78, 2.77], [2.01, 0.21, 8.03], [9.34, 6.65, 4.72], [4.52, 9.55, 0.66], [7.3, 8.21, 3.68], [10.19, 3.44, 0.28], [1.87, 7.56, 0.66], [6.01, 4.22, 6.84], [4.17, 4.94, 8.51], [7.64, 3.79, 4.36], [7.78, 2.9, 1.08], [5.05, 0.19, 9.08], [3.85, 10.64, 5.74], [9.81, 10.66, 7.37], [5.56, 3.75, 1.91], [2.96, 7.88, 6.74], [0.28, 8.19, 6.37], [6.24, 6.22, 4.86], [5.27, 6.8, 2.43], [3.44, 4.54, 6.05], [5.45, 5.47, 0.16], [3.35, 10.61, 2.82]], "Si": [[4.67, 10.64, 1.88], [9.06, 3.93, 1.34], [8.81, 10.74, 8.64], [2.65, 4.97, 4.74], [4.43, 4.02, 7.24], [5.79, 7.35, 3.82], [8.58, 8.08, 4.7], [6.99, 9.33, 6.83], [8.37, 2.45, 4.96], [0.45, 7.64, 1.37], [1.76, 7.8, 5.69], [0.58, 4.14, 7.93], [4.61, 1.74, 9.1], [10.11, 9.98, 2.94], [1.99, 0.64, 9.6]]}}, "density": {"method": "The volume that VASP's r²SCAN+rVV10 gave after the learned potential's quench.", "known_error": "It was 4% from the measured density (root mean square) in 45 oxide glasses and dense films.", "g_per_cm3": 4.93}, "thermal_conductivity": {"method": "Calculated by the harmonic theory of Allen and Feldman, in r²SCAN+rVV10 without spin, by our plane-wave PAW DFT code. That relaxed the cell's atoms again at its volume, to 0.003 eV/Å, and found its force constants by perturbation theory, at 500 eV and Γ. They were interpolated to 4×4×4 wavevectors, with the long-ranged forces of the Born charges. A mode's diffusivity sums its couplings to the others by the heat flux, and we gave that sum's delta function a Gaussian's standard deviation of 1.4 meV, which is four spacings of the lower half of the modes. The modes have Bose–Einstein statistics, and the structure is frozen at every temperature. Anharmonicity, the long free paths of sound waves, any electrons' heat and a film's interfaces are left out.", "known_error": "It usually reads low, and it failed its check on films. For about 55 bulk oxide glasses at room temperature, it gave a median 0.8 of the measured value, and 0.65 to 1.1 for eight in ten. About a quarter of those were measured as diffusivities, which we multiplied by our own heat capacities. For 19 oxide and nitride films the median was 0.8 too, but that range was 0.5 to 1.6, and it predicted the changes between one laboratory's films no better than assuming none. In–Zn and In–Ga–Zn oxides read 0.45 to 0.75, and no oxide of Hf or Zr could be checked. Other temperatures are nearly unchecked, and the cold values can be much lower still, as Si₃N₄'s was at 100 K.", "at_300_k_w_per_m_k": 0.747, "along_x_y_and_z_at_300_k_w_per_m_k": [0.754, 0.76, 0.726], "by_temperature_w_per_m_k": {"100 K": 0.346, "150 K": 0.495, "200 K": 0.605, "250 K": 0.686, "300 K": 0.747, "400 K": 0.828, "500 K": 0.878, "600 K": 0.909}}, "dielectric_response": {"method": "Perturbation theory in r²SCAN+rVV10 by our DFT code, on a shifted 2×2×2 mesh, with the ions' part from the harmonic modes at Γ. One soft mode can dominate that part in a cell.", "known_error": "These weren't themselves checked against measurements. In 356 oxide cells both constants were a median 2% above those of a method in VASP, whose static constant erred by about 25% against measured oxides. That one was 1.6 to 1.8 times too high for five of nine films with much La or Zr, and only 0.4 to 0.6 of the four highest measured constants, those of Nb₂O₅, SrTa₂O₆, LaLuO₃ and a bismuth borate.", "electronic_dielectric_constant": 3.22, "static_dielectric_constant": 9.67, "mean_born_charges_e": {"Al": 2.86, "Hf": 4.49, "N": -2.31, "O": -1.98, "Si": 3.34}}, "run_times": ["r²SCAN+rVV10 relaxation, perturbation theory with a field and Allen–Feldman sums in our DFT code (102 atoms): 514 s on 16 vCPUs (AMD EPYC)."]}